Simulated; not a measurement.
{"formula": "ZrRh3", "space_group": "Pm-3m", "property": "the elastic constants, and the bulk, shear and Young's moduli", "method": {"name": "small strains, starting from the crystal as relaxed in r²SCAN+rVV10", "program": "our DFT code", "run_in": "r²SCAN+rVV10", "as_run": ["Our DFT code strained the relaxed crystal, in r²SCAN+rVV10."], "in_general": "The cell is strained slightly along each independent direction, its atoms are relaxed, and the elastic constants are read from the stresses, in the ground state's own method and magnetic order. The moduli are Hill's means for a dense polycrystal at 0 K. They say how a perfect crystal gives at first, and nothing of when it yields or breaks. Our DFT code, VASP or ABINIT gives the forces and stresses, and our own scripts fit the constants to them. Outside our DFT code they also relax the atoms, and they correct VASP's stress for its cutoff."}, "notes": ["Our DFT code strained the relaxed crystal, in r²SCAN+rVV10."], "values": {"bulk_modulus_in_GPa": 238, "shear_modulus_in_GPa": 125, "Young's_modulus_in_GPa": 320}, "structure": {"cell": {"a": 3.917}, "sites": [["Zr", "1a", 0, 0, 0], ["Rh", "3c", 0, 0.5, 0.5]], "relaxed_in": "r²SCAN+rVV10", "starting_structure": "a measured one from the Crystallography Open Database"}, "notes_on_the_results": {"notes": ["Elastic constants in GPa (atoms relaxed under strains of about 2%): C₁₁ = 356, C₁₂ = 179, C₄₄ = 158.", "A polycrystal, by Hill's mean: bulk modulus 238 GPa, shear modulus 125 GPa, Young's modulus 320 GPa, Poisson's ratio 0.28."]}, "run_times": {"this_calculation": ["Our DFT code, r²SCAN+rVV10 relaxation in a fixed cell for the elastic constants, 2 runs (4 atoms, 19×19×19 k-mesh, 1 step): 14 to 22 s each on 16 vCPUs (AMD EPYC)."]}}